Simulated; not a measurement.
{"formula": "GaSb", "space_group": "P6_3mc", "property": "point defect", "of": {"defect": "O on Sb's site"}, "method": {"name": "DD-RSH-CAM supercell at one k-point, with the atoms held where r²SCAN+rVV10 left them after a search in PBEsol, and corrected for its size", "program": "Our DFT code for the hybrid's energies, with VASP 6.6.1 for the search and the defect's orbitals, our DFT code for the band gap and the permittivities, and pydefect 0.10.1 for the correction", "known_error": "Seventeen donors' levels were 0.19 eV from measured ones on average, but the six deeper than 0.1 eV were 0.4 off and the worst 1.7. Those checks against measurement, and any on this hybrid's levels in the notes, took its energies from VASP, and weren't repeated with our DFT code's, which are used here."}, "notes": ["Only the nearest neighbours are listed, so longer bonds may be left out.", "The remaining notes are on the crystal's structure and ground state.", "The ground state's two gaps alone don't show whether spin–orbit coupling has inverted the bands.", "With spin–orbit coupling a gap in r²SCAN+rVV10 is usually too narrow, unless the bands are inverted, so it needn't be nearer the real one than the gap without."], "caution": "Some of these results are doubtful; see the notes after them.", "structure": {"cell": {"a": 4.301, "c": 7.094}, "sites": [["Ga", "2b", "1/3", "2/3", 0], ["Sb", "2b", "1/3", "2/3", 0.3737]], "relaxed_in": "r²SCAN+rVV10", "starting_structure": "a calculated one from the Materials Project"}, "values": {"host_band_gap_eV": 0.76, "stable_charges": [1, -1], "transition_levels": [{"charges": "+1/-1", "above_valence_band_eV": 0.23, "below_conduction_band_eV": 0.53}]}, "ground_state": {"method": "r²SCAN+rVV10", "program": "our DFT code", "energy_above_hull_meV_per_atom": 12, "magnetic_order": "none"}, "notes_on_the_results": {"notes": ["Charges from +1 to −3 were calculated, in a supercell of 48 atoms whose images lie 11.2 Å apart. There, at one mean-value k-point, away from Γ, VASP relaxed 22 defect structures with PBEsol, and then, with r²SCAN+rVV10, the best at each charge that the defect held. A relaxation stops, often at its first step in the second functional, once it is predicted to gain under 4 meV more in the first or 8 meV in the second, and that gain is counted. One that runs out of steps may have up to 50 meV left. The size correction (after Kumagai and Oba) uses a static permittivity of 14.8 to 15.3 by axis. Across a direct gap of only 0.45 eV that permittivity may be too large, and so the correction too small.", "VASP then ran DD-RSH-CAM on five of the defect's structures and on the perfect cell, with the atoms held. Those are the states that were stable in r²SCAN or might become so, and the hybrid hasn't tested any other charge. The valence-band top is the perfect cell's highest level, moved by r²SCAN's step from its k-point to the true top, and the gap of 0.8 eV is DD-RSH-CAM's by our DFT code. These values leave out spin–orbit coupling, which narrows the ground state's gap by 0.23 eV. DD-RSH-CAM's share of exact exchange falls from 100% at short range to 7% at long range, which is the inverse of the crystal's electronic permittivity, and is half way between at 0.4 Å. Our DFT code then ran each of VASP's DD-RSH-CAM supercells again, with its own PAW files, starting from VASP's spins, and sought no other spin. The hybrid's energies and forces, the potentials for its size corrections and the perfect cell's levels are all our DFT code's. VASP's runs give only the shapes and heights of the defect's orbitals, which decide whether a state counts, and the atoms' shares of the spin.", "As the Fermi level rises through the gap, the defect's charge goes from +1 to −1. (+1/−1) lies 0.23 eV above the valence-band top and 0.53 eV below the conduction-band bottom. It takes more than one electron at once (negative U), and there the charge 0 lies 0.13 eV higher.", "Counting from the valence-band top, the study from r²SCAN+rVV10's energies, in HSE06's gap of 0.7 eV, has (+1/−1) at 0.13 eV. That puts (+1/−1) 0.61 eV below HSE06's conduction-band bottom.", "At a charge of +1, it has 3 Ga at 2.01 Å, where Sb had 4 Ga at 2.64 Å (of which 1 Ga is now 3.82 Å away), and lies 0.6 Å off the site. At a charge of −1, it has 3 Ga at 1.96 to 1.99 Å, where Sb had 4 Ga at 2.64 Å (of which 1 Ga is now 3.39 Å away), and lies 0.8 Å off the site, and one Ga atom has moved 1.7 Å towards the defect's site.", "The remaining notes are on the crystal's structure and ground state.", "The crystal lies 12 meV per atom above another structure of this formula, one from the Materials Project in space group F-43m.", "In r²SCAN+rVV10, a gap as narrow as this crystal's is often half the real one, or less."]}, "run_times": {"this_property": ["Our DFT code, r²SCAN DFPT permittivity and Born charges with their ground state (4 atoms, 486 k-points, 1,568-point k-mesh for the density and further k-points of its own for the field's response): 4.0 min on 4 vCPUs (AMD EPYC).", "Our DFT code, RPA@r²SCAN dielectric matrix at one q-point with its ground state (4 atoms, 2×2×2 k-mesh, 1,020 empty bands, 150 eV screening cutoff): 13 s on 16 vCPUs (AMD EPYC).", "Our DFT code, DD-RSH-CAM single point (4 atoms, 196 k-points): 30 s on 16 vCPUs (AMD EPYC).", "Our DFT code, DD-RSH-CAM's screened stand-in single point with band energies (4 atoms, 196 k-points, bands at 3 k-points): 44 s on 16 vCPUs (AMD EPYC).", "Our DFT code, r²SCAN single point, 2 runs (4 atoms): 6 s (108 k-points) and 9 s (486 k-points) on 4 vCPUs.", "Our DFT code, r²SCAN single point with band energies, 2 runs (4 atoms, 245 k-points): 7 s (bands at 15 k-points) and 12 s (bands at 112 k-points) on 4 vCPUs (Intel Xeon).", "Our DFT code, HSE06 single point with band energies (4 atoms, 196 k-points, bands at 2 k-points): 27 s on 16 vCPUs (AMD EPYC).", "Our DFT code, r²SCAN single point with band energies (4 atoms, 196 k-points, bands at 4 k-points): 6 s on 4 vCPUs (AMD EPYC).", "Our DFT code, r²SCAN DFPT Γ-point phonons, permittivity and Born charges with their ground state (4 atoms, 486 k-points, 1,568-point k-mesh for the density and further k-points of its own for the field's response): 68 s on 16 vCPUs (AMD EPYC).", "pydefect, finite-size charge corrections, 30 runs: 2 to 5 s each on 4 vCPUs (AMD EPYC), summing to 76 s.", "Our DFT code, DD-RSH-CAM single point of a supercell, 6 runs (48 atoms, 1 k-point): from 3.5 min to 8.5 min on 4 vCPUs (Intel Xeon), summing to 35 min.", "Its runs, timed or not, include those on the perfect crystal, and the semilocal search for the defect's structures."]}}